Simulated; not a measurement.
{"formula": "YNiSn2", "space_group": "Immm", "property": "relaxed structure and formation energy", "method": {"name": "r²SCAN", "program": "dft", "known_error": "On alloys and other crystals with few anions or none in our tests, it missed measured formation enthalpies by 0.05 eV per atom and volumes by 1.5% on average. Its competing phases and elements may have used any of our builds. Put on one zero, their energies agreed within 0.13 meV per atom in nine of ten, but about one magnetic run in fifty ended in another state."}, "notes": ["A learned potential took the relaxation's first steps, and DFT finished it. No distortion of lower symmetry was looked for, except any that an order of spins or orbitals brings, so the crystal may be unstable against one.", "The values with spin–orbit coupling rest on a further run, with no atom moved. All the others leave it out.", "The hull is built from a list of measured and predicted phases of these elements, in the same method. Most of those were relaxed by a learned potential and then loosely by DFT, which in a few left the potential's cell as it was.", "In our tests the cohesive energies of 22 transition metals missed by 0.4 eV per atom on average, and a compound carries its elements' errors in proportion.", "The states at the Fermi level are averaged over about 0.1 eV.", "A label such as Y1 counts that element's sites, in the structure's order.", "The formation energy is relative to hcp Y (ferromagnetic in r²SCAN, unlike the real metal; the moments lower that metal by about 40 meV per Y atom), ferromagnetic fcc Ni and grey Sn.", "r²SCAN puts grey tin, the reference for Sn, about 0.1 eV per atom too far below white tin, the metal (against the real difference in Mehl et al., arXiv:2010.07168). So a metal's formation energy can be about 0.1 eV too high for each Sn atom, as our fit to measured intermetallics also finds, with a wide scatter. That changes its energy above the hull only where elemental Sn is a competing phase."], "structure": {"cell": {"a": 4.411, "b": 9.147, "c": 17.139}, "sites": [["Y", "4g", 0, 0.2363, 0], ["Y", "4i", 0, 0, 0.2045], ["Ni", "8l", 0, 0.2531, 0.3523], ["Sn", "4i", 0, 0, 0.4168], ["Sn", "4j", 0.5, 0, 0.0804], ["Sn", "8l", 0, 0.3362, 0.1972]], "relaxed_in": "r²SCAN", "before_relaxation": {"source": "a calculated one from the Alexandria database", "space_group": "Immm", "cell": {"a": 4.449, "b": 9.232, "c": 17.226}, "sites": [["Y", "4g", 0, 0.2341, 0], ["Y", "4i", 0, 0, 0.2045], ["Ni", "8l", 0, 0.2539, 0.3525], ["Sn", "4i", 0, 0, 0.4164], ["Sn", "4j", 0.5, 0, 0.0806], ["Sn", "8l", 0, 0.3366, 0.1969]]}}, "values": {"formation_energy_eV_per_atom": -0.568, "energy_above_hull_meV_per_atom": 32, "cohesive_energy_eV_per_atom": 4.39, "band_gap_eV": 0.0, "states_at_fermi_level_per_eV_per_atom": 0.4, "unenhanced_sommerfeld_coefficient_mJ_per_K2_per_mol_of_atoms": 0.94, "density_g_per_cm3": 7.4, "volume_Å3_per_atom": 21.61, "magnetic_order": "none", "formation_energy_with_spin_orbit_eV_per_atom": -0.568, "band_gap_with_spin_orbit_eV": 0.0, "states_at_fermi_level_with_spin_orbit_per_eV_per_atom": 0.4, "dimensions_of_bonding": 3, "is_polar": false, "nearest_neighbours_Å": {"Ni–Sn": 2.5, "Y–Sn": 3.06, "Y–Ni": 3.3}, "neighbours": {"Y1": "4 Ni at 3.36 Å and 10 Sn (4 at 3.38, 2 at 3.50 and 4 at 3.57 Å)", "Y2": "9 Sn (8 at 3.06 to 3.15 and 1 at 3.64 Å) and 6 Ni (4 at 3.30 and 2 at 3.43 Å)", "Ni": "5 Sn at 2.50 to 2.76 Å and 5 Y (2 at 3.30, 2 at 3.36 and 1 at 3.43 Å)", "Sn1": "2 Ni at 2.57 Å (129° apart), 5 Sn (1 at 2.85 and 4 at 3.31 Å) and 5 Y (4 at 3.57 and 1 at 3.64 Å)", "Sn2": "2 Ni at 2.54 Å, 1 Sn at 2.75 Å and 6 Y (2 at 3.06 and 4 at 3.38 Å)", "Sn3": "3 Ni (2 at 2.50 and 1 at 2.76 Å), 5 Sn (1 at 3.00, 2 at 3.26 and 2 at 3.31 Å) and 4 Y (1 at 3.08, 2 at 3.15 and 1 at 3.50 Å)"}, "lowest_mixture_of_other_formulas": [{"formula": "Y2NiSn4", "space_group": "Pnma", "share_of_atoms": 0.618, "formation_energy_eV_per_atom": -0.607, "structure_is_by_analogy": true}, {"formula": "YNiSn", "space_group": "Pnma", "share_of_atoms": 0.221, "formation_energy_eV_per_atom": -0.708, "structure_is_from": "the Materials Project"}, {"formula": "Ni6Sn5", "space_group": "C2/c", "share_of_atoms": 0.162, "formation_energy_eV_per_atom": -0.226, "structure_is_from": "our own calculations"}], "energy_above_that_mixture_meV_per_atom": 0}, "notes_on_the_results": {"notes": ["The crystal lies 32 meV per atom above another structure of this formula, one from the Materials Project in space group Pnma. That structure has a formation energy of −0.600 eV per atom and 21.6 Å³ per atom, and is listed with 48 atoms in its primitive cell. On its own mesh of k-points, that structure's gap is zero in r²SCAN. The Materials Project or the COD lists a sample in that space group.", "No lower state came from starting with parallel or opposed spins."]}, "run_times": {"relaxation_and_ground_state": ["The learned potential PET-OMat, first guess at the structure, which DFT may not use (16 atoms): 10 s on 4 vCPUs (AMD EPYC).", "r²SCAN single point, 3 runs (16 atoms): from 11 s (120 k-points, light settings) to 50 s (45 k-points, spin-polarised) on 4 vCPUs, summing to 87 s.", "r²SCAN single point, 9 runs: from 10 s (16 atoms, 120 k-points, spin-polarised, light settings) to 60 s (32 atoms, 48 k-points, spin-polarised, light settings) on 16 vCPUs, summing to 3.5 min.", "r²SCAN relaxation, 2 runs (16 atoms, 5 steps): 10 s (135 k-points) and 46 s (288 k-points) on 16 vCPUs.", "r²SCAN single point with band energies (16 atoms, 135 k-points, bands at 136 k-points): 39 s on 16 vCPUs (Intel Xeon).", "r²SCAN single point with density of states (16 atoms, 80 k-points, 640-point k-mesh for the density of states): 24 s on 16 vCPUs (Intel Xeon).", "r²SCAN+SOC single point with density of states (16 atoms, 80 k-points, 640-point k-mesh for the density of states): 76 s on 16 vCPUs (Intel Xeon).", "Together these used 1.9 vCPU-hours."]}}